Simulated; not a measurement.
{"formula": "Co8Al", "space_group": "I4/mmm", "property": "Raman spectrum", "method": {"name": "harmonic modes at Γ, from force constants by displacements in r²SCAN", "program": "The DFT code, with our own scripts for the modes and their symmetries", "known_error": "In our tests on 8 metals, half of 23 measured Raman lines were met within 2.1%, but three were 13 to 15% off."}, "notes": ["The lines' areas aren't calculated.", "Scattering by magnons is left out.", "The k-points can move a metal's low modes far: in our tests a denser mesh raised one by half in one metal, and made a large imaginary one real in another.", "The remaining notes are on the crystal's structure and ground state.", "r²SCAN puts the magnetic metals Cr, Fe and Co too low in energy beside many of their compounds, so one that has been made can seem unstable, most of all where that element is among its competing phases.", "r²SCAN can give a metal moments that are too large, or that the real one lacks, and can choose the wrong order."], "caution": "Some of these results are doubtful; see the notes after them.", "structure": {"cell": {"a": 7.509, "c": 3.536}, "sites": [["Co", "8h", 0.3285, 0.3285, 0], ["Co", "8i", 0.3389, 0, 0], ["Al", "2a", 0, 0, 0]], "relaxed_in": "r²SCAN", "starting_structure": "a calculated one from the Alexandria database"}, "values": {"lines_allowed_by_symmetry": 8, "strongest_line_cm-1": null, "strongest_line_percent_of_area": null, "strongest_line_efficiency_1e-9_per_cm_per_sr": null, "total_efficiency_1e-9_per_cm_per_sr": null, "lines": [{"frequency_cm-1": 185, "symmetry": "B2g", "kinetic_energy_and_motion": "Co 100%"}, {"frequency_cm-1": 204, "symmetry": "Eg", "kinetic_energy_and_motion": "Co 100%"}, {"frequency_cm-1": 205, "symmetry": "B1g", "kinetic_energy_and_motion": "Co 100%"}, {"frequency_cm-1": 243, "symmetry": "A1g", "kinetic_energy_and_motion": "Co 100%"}, {"frequency_cm-1": 252, "symmetry": "B2g", "kinetic_energy_and_motion": "Co 100%"}, {"frequency_cm-1": 257, "symmetry": "Eg", "kinetic_energy_and_motion": "Co 100%"}, {"frequency_cm-1": 275, "symmetry": "B1g", "kinetic_energy_and_motion": "Co 100%"}, {"frequency_cm-1": 277, "symmetry": "A1g", "kinetic_energy_and_motion": "Co 100%"}], "optical_modes_by_where_symmetry_allows_them": {"Raman": "2A1g + 2B1g + 2B2g + 2Eg", "infrared": "2A2u + 4Eu", "neither Raman nor infrared": "2A2g + B1u + B2u"}}, "ground_state": {"method": "r²SCAN", "program": "dft", "energy_above_hull_meV_per_atom": 50, "magnetic_order": "ferromagnetic"}, "notes_on_the_results": {"notes": ["In r²SCAN the crystal has no gap, so any laser would be in resonance.", "A separate calculation of its harmonic spectrum, by frozen waves, found no imaginary mode at its own wavevectors."]}, "run_times": {"this_property": ["r²SCAN finite-difference Γ-point phonons with their ground state (9 atoms, 1,029 k-points, spin-polarised): 14 min on 16 vCPUs (Intel Xeon)."]}}